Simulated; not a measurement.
{"material": "amorphous Al₀.₉Sn₀.₁O₁.₅₅ on 4H-SiC", "family": "amorphous insulators on GaN and silicon carbide", "design": {"channel": "4H-SiC", "host": "Al", "guest": "Sn", "share": 0.1, "nitrogen": 0}, "what": "one periodic stack of amorphous Al₀.₉Sn₀.₁O₁.₅₅ and 4H-SiC(0001), with two interfaces", "formula": "Al40Sn4C120H24O80Si120", "method": "Quenched from the melt with the learned potential PET-MAD, and partly relaxed in r²SCAN with the channel's inner planes held. The barriers use this stack's line-up, HSE06 edges for the channel, and dielectric-dependent PBE0 edges for the vibrating glass. The channel is two mirrored halves, whose backs are capped with hydrogen and face each other across a gap.", "check_against_measurements": {"summary": "Barriers for holes were compared with 18 photoemission values from three groups, mostly of simple oxides on GaN. A change of insulator within one group's values was 0.63 eV off, against 1.03 eV for predicting no change, but among the metal oxides alone it was hardly better than predicting no change. Barriers for electrons failed the same check (1.6 eV off, no better than no change), and oxynitrides, the interface's own dipole and the other properties are unchecked.", "properties": {"barrier for holes": {"bar": "missed, with an error in a change of 0.63 eV, where 0.5 was allowed and predicting no change gives 1.03", "least_change_taken_as_resolved": "0.65 eV"}}, "failed": {"barrier for electrons": "an error in a change of 1.63 eV, against a bar of 0.50 and 1.60 for predicting no change"}}, "known_limit": "Against 12 measured cases on GaN and SiC, ten of this method's conduction edges were within about 0.8 eV, as often high as low. MgO's was about 3 eV too low, and that of an oxide of Al and Ti 1.5 eV too high. So a change in the barrier for electrons between insulators was no better than predicting none.", "caveats": ["By our own rule, a cell is partly crystallised if its cations' strongest Bragg peak is over half a perfect crystal's. Glassy ones have 0.15 to 0.4 of it, and some lie between.", "The hybrid's gaps of these glasses can miss those of real films by about 2 eV either way. Silica's is 9.9 eV against a measured 8.9 (Afanas'ev and Stesmans, 2000), and MgO's barriers on GaN are 2.3 eV for holes and 0.1 for electrons, against a measured 1.2 and 2.8 (Supardan and colleagues, 2019)."], "against_photoemission": "This very pair wasn't compared. In the check's Al₂O₃ on 4H-SiC, the insulator's conduction edge over the channel's valence edge is 0.82 eV below one group's measured value, and the barrier for holes is 0.71 eV above one group's measured value. This design may miss by another amount.", "quench_ps": 13.8, "partly_crystallised": false, "strongest_bragg_peak_of_the_cations": 0.216, "barriers_ev": {"electrons": null, "holes": null}, "r2scan_gap_at_one_k_point_ev": 0.002, "largest_force_left_ev_angstrom": 0.093, "structure_from_learned_potential": {"lattice_angstrom": [[9.228, 5.328, 0.0], [-9.228, 5.328, 0.0], [0.0, 0.0, 44.715]], "sites_fractional": [["Si", 0.0015, 0.5024, 0.6126], ["Si", 0.1657, 0.8337, 0.6135], ["Si", 0.0016, 0.008, 0.6131], ["Si", 0.177, 0.3372, 0.6147], ["Si", 0.3418, 0.6764, 0.615], ["Si", 0.3261, 0.1584, 0.6153], ["Si", 0.507, 0.5064, 0.614], ["Si", 0.6684, 0.8398, 0.6114], ["Si", 0.5074, 0.0035, 0.6127], ["Si", 0.6659, 0.3339, 0.6126], ["Si", 0.8362, 0.6698, 0.6117], ["Si", 0.8362, 0.1713, 0.6123], ["C", 0.1688, 0.6686, 0.5999], ["C", 0.3346, 0.9986, 0.5997], ["C", 0.168, 0.1686, 0.5987], ["C", 0.3394, 0.5066, 0.6004], ["C", 0.5025, 0.8363, 0.5974], ["C", 0.4966, 0.3324, 0.6008], ["C", 0.6703, 0.6706, 0.5987], ["C", 0.8363, 0.005, 0.5981], ["C", 0.67, 0.171, 0.5977], ["C", 0.8347, 0.5021, 0.5981], ["C", 0.0021, 0.839, 0.5992], ["C", 0.0071, 0.3381, 0.5997], ["Si", 0.1673, 0.667, 0.5571], ["Si", 0.3334, 0.9997, 0.5572], ["Si", 0.1669, 0.167, 0.5569], ["Si", 0.3344, 0.5013, 0.5575], ["Si", 0.5, 0.8335, 0.5563], ["Si", 0.4985, 0.3326, 0.5576], ["Si", 0.6668, 0.6669, 0.5565], ["Si", 0.8339, 0.0011, 0.5563], ["Si", 0.6671, 0.1672, 0.5564], ["Si", 0.8335, 0.5, 0.5563], ["Si", 0.0006, 0.8348, 0.5567], ["Si", 0.0016, 0.3343, 0.5571], ["C", 0.1667, 0.5, 0.5426], ["C", 0.3333, 0.8333, 0.5426], ["C", 0.1667, 1.0, 0.5426], ["C", 0.3333, 0.3333, 0.5426], ["C", 0.5, 0.6667, 0.5426], ["C", 0.5, 0.1667, 0.5426], ["C", 0.6667, 0.5, 0.5426], ["C", 0.8333, 0.8333, 0.5426], ["C", 0.6667, 1.0, 0.5426], ["C", 0.8333, 0.3333, 0.5426], ["C", 0.0, 0.6667, 0.5426], ["C", 0.0, 0.1667, 0.5426], ["Si", 0.1667, 0.5, 0.5002], ["Si", 0.3333, 0.8333, 0.5002], ["Si", 0.1667, 1.0, 0.5002], ["Si", 0.3333, 0.3333, 0.5002], ["Si", 0.5, 0.6667, 0.5002], ["Si", 0.5, 0.1667, 0.5002], ["Si", 0.6667, 0.5, 0.5002], ["Si", 0.8333, 0.8333, 0.5002], ["Si", 0.6667, 1.0, 0.5002], ["Si", 0.8333, 0.3333, 0.5002], ["Si", 0.0, 0.6667, 0.5002], ["Si", 0.0, 0.1667, 0.5002], ["C", 0.1667, 0.6667, 0.4861], ["C", 0.3333, 0.0, 0.4861], ["C", 0.1667, 0.1667, 0.4861], ["C", 0.3333, 0.5, 0.4861], ["C", 0.5, 0.8333, 0.4861], ["C", 0.5, 0.3333, 0.4861], ["C", 0.6667, 0.6667, 0.4861], ["C", 0.8333, 0.0, 0.4861], ["C", 0.6667, 0.1667, 0.4861], ["C", 0.8333, 0.5, 0.4861], ["C", 0.0, 0.8333, 0.4861], ["C", 0.0, 0.3333, 0.4861], ["Si", 0.1667, 0.6667, 0.4439], ["Si", 0.3333, 0.0, 0.4439], ["Si", 0.1667, 0.1667, 0.4439], ["Si", 0.3333, 0.5, 0.4439], ["Si", 0.5, 0.8333, 0.4439], ["Si", 0.5, 0.3333, 0.4439], ["Si", 0.6667, 0.6667, 0.4439], ["Si", 0.8333, 0.0, 0.4439], ["Si", 0.6667, 0.1667, 0.4439], ["Si", 0.8333, 0.5, 0.4439], ["Si", 0.0, 0.8333, 0.4439], ["Si", 0.0, 0.3333, 0.4439], ["C", 1.0, 0.5, 0.43], ["C", 0.1667, 0.8333, 0.43], ["C", 0.0, 0.0, 0.43], ["C", 0.1667, 0.3333, 0.43], ["C", 0.3333, 0.6667, 0.43], ["C", 0.3333, 0.1667, 0.43], ["C", 0.5, 0.5, 0.43], ["C", 0.6667, 0.8333, 0.43], ["C", 0.5, 1.0, 0.43], ["C", 0.6667, 0.3333, 0.43], ["C", 0.8333, 0.6667, 0.43], ["C", 0.8333, 0.1667, 0.43], ["Si", 1.0, 0.5, 0.3876], ["Si", 0.1667, 0.8333, 0.3876], ["Si", 0.0, 0.0, 0.3876], ["Si", 0.1667, 0.3333, 0.3876], ["Si", 0.3333, 0.6667, 0.3876], ["Si", 0.3333, 0.1667, 0.3876], ["Si", 0.5, 0.5, 0.3876], ["Si", 0.6667, 0.8333, 0.3876], ["Si", 0.5, 1.0, 0.3876], ["Si", 0.6667, 0.3333, 0.3876], ["Si", 0.8333, 0.6667, 0.3876], ["Si", 0.8333, 0.1667, 0.3876], ["C", 0.1667, 0.6667, 0.3735], ["C", 0.3333, 0.0, 0.3735], ["C", 0.1667, 0.1667, 0.3735], ["C", 0.3333, 0.5, 0.3735], ["C", 0.5, 0.8333, 0.3735], ["C", 0.5, 0.3333, 0.3735], ["C", 0.6667, 0.6667, 0.3735], ["C", 0.8333, 0.0, 0.3735], ["C", 0.6667, 0.1667, 0.3735], ["C", 0.8333, 0.5, 0.3735], ["C", 0.0, 0.8333, 0.3735], ["C", 0.0, 0.3333, 0.3735], ["H", 0.1667, 0.6667, 0.3496], ["H", 0.3333, 0.0, 0.3496], ["H", 0.1667, 0.1667, 0.3496], ["H", 0.3333, 0.5, 0.3496], ["H", 0.5, 0.8333, 0.3496], ["H", 0.5, 0.3333, 0.3496], ["H", 0.6667, 0.6667, 0.3496], ["H", 0.8333, 0.0, 0.3496], ["H", 0.6667, 0.1667, 0.3496], ["H", 0.8333, 0.5, 0.3496], ["H", 0.0, 0.8333, 0.3496], ["H", 0.0, 0.3333, 0.3496], ["Si", 0.9977, 0.4998, 0.0], ["Si", 0.1624, 0.831, 0.9994], ["Si", 0.9991, 1.0, 0.0022], ["Si", 0.1673, 0.3375, 0.9999], ["Si", 0.3346, 0.6698, 0.9992], ["Si", 0.3321, 0.1682, 0.0004], ["Si", 0.4994, 0.5027, 0.0003], ["Si", 0.6649, 0.8336, 0.9996], ["Si", 0.4987, 0.9998, 0.9998], ["Si", 0.6566, 0.3254, 0.998], ["Si", 0.8289, 0.6614, 0.9985], ["Si", 0.8326, 0.163, 0.9998], ["C", 0.1649, 0.6663, 0.0138], ["C", 0.3299, 0.9986, 0.0138], ["C", 0.1664, 0.1695, 0.0146], ["C", 0.3334, 0.5028, 0.0143], ["C", 0.4995, 0.834, 0.0146], ["C", 0.4975, 0.3339, 0.0145], ["C", 0.6683, 0.668, 0.0139], ["C", 0.8315, 0.9978, 0.015], ["C", 0.6658, 0.1657, 0.0139], ["C", 0.8284, 0.4956, 0.0128], ["C", 0.9956, 0.8286, 0.0141], ["C", 0.9985, 0.3341, 0.014], ["Si", 0.1667, 0.6668, 0.0559], ["Si", 0.3327, 0.9995, 0.0559], ["Si", 0.1671, 0.1678, 0.0564], ["Si", 0.3334, 0.5006, 0.0561], ["Si", 0.5, 0.8334, 0.0561], ["Si", 0.4996, 0.3333, 0.0561], ["Si", 0.6676, 0.6673, 0.056], ["Si", 0.8324, 0.9994, 0.0565], ["Si", 0.6665, 0.1667, 0.0558], ["Si", 0.8321, 0.4989, 0.0555], ["Si", 0.9987, 0.8317, 0.0561], ["Si", 0.9997, 0.3336, 0.056], ["C", 0.1667, 0.5, 0.0703], ["C", 0.3333, 0.8333, 0.0703], ["C", 0.1667, 1.0, 0.0703], ["C", 0.3333, 0.3333, 0.0703], ["C", 0.5, 0.6667, 0.0703], ["C", 0.5, 0.1667, 0.0703], ["C", 0.6667, 0.5, 0.0703], ["C", 0.8333, 0.8333, 0.0703], ["C", 0.6667, 1.0, 0.0703], ["C", 0.8333, 0.3333, 0.0703], ["C", 0.0, 0.6667, 0.0703], ["C", 0.0, 0.1667, 0.0703], ["Si", 0.1667, 0.5, 0.1126], ["Si", 0.3333, 0.8333, 0.1126], ["Si", 0.1667, 1.0, 0.1126], ["Si", 0.3333, 0.3333, 0.1126], ["Si", 0.5, 0.6667, 0.1126], ["Si", 0.5, 0.1667, 0.1126], ["Si", 0.6667, 0.5, 0.1126], ["Si", 0.8333, 0.8333, 0.1126], ["Si", 0.6667, 1.0, 0.1126], ["Si", 0.8333, 0.3333, 0.1126], ["Si", 0.0, 0.6667, 0.1126], ["Si", 0.0, 0.1667, 0.1126], ["C", 0.1667, 0.6667, 0.1267], ["C", 0.3333, 0.0, 0.1267], ["C", 0.1667, 0.1667, 0.1267], ["C", 0.3333, 0.5, 0.1267], ["C", 0.5, 0.8333, 0.1267], ["C", 0.5, 0.3333, 0.1267], ["C", 0.6667, 0.6667, 0.1267], ["C", 0.8333, 0.0, 0.1267], ["C", 0.6667, 0.1667, 0.1267], ["C", 0.8333, 0.5, 0.1267], ["C", 0.0, 0.8333, 0.1267], ["C", 0.0, 0.3333, 0.1267], ["Si", 0.1667, 0.6667, 0.1689], ["Si", 0.3333, 0.0, 0.1689], ["Si", 0.1667, 0.1667, 0.1689], ["Si", 0.3333, 0.5, 0.1689], ["Si", 0.5, 0.8333, 0.1689], ["Si", 0.5, 0.3333, 0.1689], ["Si", 0.6667, 0.6667, 0.1689], ["Si", 0.8333, 0.0, 0.1689], ["Si", 0.6667, 0.1667, 0.1689], ["Si", 0.8333, 0.5, 0.1689], ["Si", 0.0, 0.8333, 0.1689], ["Si", 0.0, 0.3333, 0.1689], ["C", 1.0, 0.5, 0.1829], ["C", 0.1667, 0.8333, 0.1829], ["C", 0.0, 0.0, 0.1829], ["C", 0.1667, 0.3333, 0.1829], ["C", 0.3333, 0.6667, 0.1829], ["C", 0.3333, 0.1667, 0.1829], ["C", 0.5, 0.5, 0.1829], ["C", 0.6667, 0.8333, 0.1829], ["C", 0.5, 1.0, 0.1829], ["C", 0.6667, 0.3333, 0.1829], ["C", 0.8333, 0.6667, 0.1829], ["C", 0.8333, 0.1667, 0.1829], ["Si", 1.0, 0.5, 0.2252], ["Si", 0.1667, 0.8333, 0.2252], ["Si", 0.0, 0.0, 0.2252], ["Si", 0.1667, 0.3333, 0.2252], ["Si", 0.3333, 0.6667, 0.2252], ["Si", 0.3333, 0.1667, 0.2252], ["Si", 0.5, 0.5, 0.2252], ["Si", 0.6667, 0.8333, 0.2252], ["Si", 0.5, 1.0, 0.2252], ["Si", 0.6667, 0.3333, 0.2252], ["Si", 0.8333, 0.6667, 0.2252], ["Si", 0.8333, 0.1667, 0.2252], ["C", 0.1667, 0.6667, 0.2393], ["C", 0.3333, 0.0, 0.2393], ["C", 0.1667, 0.1667, 0.2393], ["C", 0.3333, 0.5, 0.2393], ["C", 0.5, 0.8333, 0.2393], ["C", 0.5, 0.3333, 0.2393], ["C", 0.6667, 0.6667, 0.2393], ["C", 0.8333, 0.0, 0.2393], ["C", 0.6667, 0.1667, 0.2393], ["C", 0.8333, 0.5, 0.2393], ["C", 0.0, 0.8333, 0.2393], ["C", 0.0, 0.3333, 0.2393], ["H", 0.1667, 0.6667, 0.2633], ["H", 0.3333, 0.0, 0.2633], ["H", 0.1667, 0.1667, 0.2633], ["H", 0.3333, 0.5, 0.2633], ["H", 0.5, 0.8333, 0.2633], ["H", 0.5, 0.3333, 0.2633], ["H", 0.6667, 0.6667, 0.2633], ["H", 0.8333, 0.0, 0.2633], ["H", 0.6667, 0.1667, 0.2633], ["H", 0.8333, 0.5, 0.2633], ["H", 0.0, 0.8333, 0.2633], ["H", 0.0, 0.3333, 0.2633], ["O", 0.8549, 0.2342, 0.7526], ["O", 0.8197, 0.6371, 0.9605], ["O", 0.8267, 0.5472, 0.6954], ["O", 0.1206, 0.5369, 0.8], ["Al", 0.9158, 0.2531, 0.8398], ["O", 0.554, 0.4075, 0.9165], ["Al", 0.9843, 0.6503, 0.6715], ["Al", 0.2283, 0.3549, 0.7243], ["O", 0.4479, 0.6796, 0.9074], ["O", 0.8017, 0.244, 0.8707], ["O", 0.0094, 0.7934, 0.9147], ["O", 0.842, 0.186, 0.6485], ["O", 0.8627, 0.2756, 0.8042], ["O", 0.3733, 0.9104, 0.6969], ["Al", 0.5553, 0.2991, 0.7805], ["O", 0.048, 0.423, 0.8558], ["Al", 0.1463, 0.7028, 0.7395], ["Al", 0.2263, 0.9137, 0.684], ["O", 0.7881, 0.7888, 0.6937], ["O", 0.8435, 0.6686, 0.6486], ["O", 0.1332, 0.5593, 0.9108], ["O", 0.5511, 0.8113, 0.7033], ["O", 0.0998, 0.7322, 0.7029], ["Al", 0.2954, 0.689, 0.8936], ["Al", 0.9534, 0.9277, 0.7844], ["O", 0.3605, 0.1884, 0.7916], ["O", 0.7057, 0.6933, 0.9072], ["Al", 0.7272, 0.8614, 0.7255], ["Al", 0.5599, 0.502, 0.7452], ["Al", 0.084, 0.9654, 0.736], ["O", 0.8996, 0.8655, 0.747], ["O", 0.0655, 0.2315, 0.7066], ["O", 0.1399, 0.007, 0.6993], ["Al", 0.472, 0.861, 0.6735], ["O", 0.2852, 0.1191, 0.6504], ["O", 0.6269, 0.3076, 0.9627], ["Al", 0.8183, 0.4399, 0.7263], ["O", 0.9766, 0.2905, 0.9172], ["O", 0.6751, 0.8553, 0.6473], ["Al", 0.4739, 0.5118, 0.8186], ["Al", 0.0584, 0.8405, 0.8461], ["O", 0.8406, 0.1524, 0.9646], ["O", 0.6898, 0.0064, 0.9135], ["O", 0.5735, 0.1483, 0.7823], ["O", 0.4958, 0.9989, 0.9637], ["O", 0.9229, 0.0963, 0.8384], ["O", 0.2968, 0.677, 0.7521], ["O", 0.1694, 0.3557, 0.9641], ["Al", 0.6477, 0.0967, 0.8855], ["O", 0.3181, 0.5275, 0.7056], ["O", 0.6571, 0.8319, 0.9633], ["O", 0.1047, 0.0944, 0.7667], ["O", 0.2891, 0.4013, 0.808], ["Al", 0.4272, 0.6827, 0.7266], ["O", 0.1506, 0.382, 0.7608], ["Al", 0.0989, 0.4341, 0.9409], ["O", 0.6255, 0.8272, 0.8577], ["Al", 0.873, 0.1044, 0.9292], ["Al", 0.8933, 0.1972, 0.7166], ["O", 0.1387, 0.8214, 0.9629], ["O", 0.9823, 0.5285, 0.7489], ["O", 0.6358, 0.9571, 0.8104], ["Al", 0.3653, 0.008, 0.885], ["O", 0.1376, 0.811, 0.6503], ["O", 0.6596, 0.4019, 0.7473], ["O", 0.5213, 0.5309, 0.8561], ["Al", 0.1689, 0.1663, 0.6745], ["O", 0.6958, 0.9539, 0.7577], ["Sn", 0.5054, 0.8492, 0.9382], ["O", 0.5738, 0.4672, 0.7932], ["O", 0.5789, 0.6849, 0.75], ["O", 0.5116, 0.5188, 0.9648], ["O", 0.3145, 0.2892, 0.6972], ["O", 0.5334, 0.526, 0.6509], ["O", 0.9564, 0.0097, 0.9133], ["O", 0.1792, 0.8794, 0.7542], ["O", 0.2043, 0.3309, 0.6504], ["O", 0.787, 0.8346, 0.803], ["O", 0.3289, 0.1638, 0.964], ["Al", 0.4764, 0.8575, 0.8352], ["O", 0.0054, 0.511, 0.9625], ["Al", 0.4809, 0.2285, 0.9345], ["Sn", 0.2851, 0.9768, 0.7944], ["O", 0.6777, 0.3369, 0.6487], ["Al", 0.2778, 0.5489, 0.7846], ["Al", 0.8249, 0.9389, 0.6709], ["O", 0.8062, 0.0245, 0.7023], ["Al", 0.5665, 0.6734, 0.8805], ["O", 0.8335, 0.3136, 0.7019], ["Al", 0.9879, 0.39, 0.7745], ["Al", 0.8833, 0.8354, 0.8982], ["Al", 0.8213, 0.3258, 0.6638], ["Al", 0.6243, 0.8139, 0.7849], ["O", 0.3051, 0.0974, 0.9122], ["O", 0.3375, 0.8425, 0.809], ["O", 0.5241, 0.0048, 0.648], ["Al", 0.9555, 0.4061, 0.8906], ["O", 0.9807, 0.4987, 0.6504], ["O", 0.5658, 0.5241, 0.7054], ["Sn", 0.1344, 0.99, 0.9372], ["O", 0.5034, 0.9979, 0.8609], ["O", 0.3377, 0.6823, 0.9632], ["O", 0.8632, 0.4925, 0.9077], ["Al", 0.7953, 0.9154, 0.8387], ["Al", 0.407, 0.4593, 0.6812], ["Al", 0.6453, 0.5656, 0.9384], ["O", 0.074, 0.9034, 0.808], ["O", 0.3529, 0.8614, 0.9094], ["Al", 0.2492, 0.2684, 0.7801], ["O", 0.5505, 0.1712, 0.9026], ["O", 0.994, 0.0241, 0.6506], ["Al", 0.1326, 0.5959, 0.8372], ["O", 0.3115, 0.6899, 0.8546], ["O", 0.232, 0.9644, 0.858], ["O", 0.898, 0.8431, 0.8594], ["O", 0.027, 0.6665, 0.848], ["O", 0.3714, 0.376, 0.751], ["Al", 0.9689, 0.6312, 0.9356], ["Sn", 0.6619, 0.4089, 0.8771], ["Al", 0.7167, 0.1108, 0.7813], ["O", 0.0035, 0.004, 0.9664], ["O", 0.4622, 0.6663, 0.8024], ["O", 0.361, 0.7006, 0.6507], ["Al", 0.7099, 0.6097, 0.6799]]}, "structure_after_r2scan": {"lattice_angstrom": [[9.228, 5.328, 0.0], [-9.228, 5.328, 0.0], [0.0, 0.0, 44.715]], "sites_fractional": [["Si", 0.0012, 0.5, 0.6125], ["Si", 0.1656, 0.832, 0.6136], ["Si", 0.0009, 0.0054, 0.6131], ["Si", 0.1764, 0.3347, 0.6147], ["Si", 0.3411, 0.6745, 0.615], ["Si", 0.3261, 0.1571, 0.615], ["Si", 0.5064, 0.5042, 0.614], ["Si", 0.6685, 0.8379, 0.6115], ["Si", 0.5078, 0.0022, 0.6127], ["Si", 0.6663, 0.3326, 0.6126], ["Si", 0.8362, 0.6673, 0.6119], ["Si", 0.836, 0.1695, 0.6123], ["C", 0.1682, 0.6665, 0.5999], ["C", 0.3344, 0.9965, 0.5996], ["C", 0.1669, 0.1662, 0.5984], ["C", 0.3384, 0.5043, 0.6004], ["C", 0.502, 0.8338, 0.5974], ["C", 0.4962, 0.3303, 0.6007], ["C", 0.6699, 0.6684, 0.5988], ["C", 0.8355, 0.0029, 0.5981], ["C", 0.6691, 0.1689, 0.5976], ["C", 0.8343, 0.5001, 0.598], ["C", 0.0016, 0.8367, 0.5993], ["C", 0.0066, 0.3357, 0.5995], ["Si", 0.1675, 0.6668, 0.5572], ["Si", 0.3337, 0.9996, 0.5572], ["Si", 0.1669, 0.1669, 0.5568], ["Si", 0.3345, 0.5013, 0.5576], ["Si", 0.5003, 0.8336, 0.5563], ["Si", 0.4988, 0.3325, 0.5576], ["Si", 0.6671, 0.667, 0.5567], ["Si", 0.8341, 0.0011, 0.5564], ["Si", 0.6672, 0.1672, 0.5564], ["Si", 0.8337, 0.5, 0.5564], ["Si", 0.0007, 0.8347, 0.5569], ["Si", 0.002, 0.3342, 0.5571], ["C", 0.1667, 0.5, 0.5426], ["C", 0.3333, 0.8333, 0.5426], ["C", 0.1667, 1.0, 0.5426], ["C", 0.3333, 0.3333, 0.5426], ["C", 0.5, 0.6667, 0.5426], ["C", 0.5, 0.1667, 0.5426], ["C", 0.6667, 0.5, 0.5426], ["C", 0.8333, 0.8333, 0.5426], ["C", 0.6667, 1.0, 0.5426], ["C", 0.8333, 0.3333, 0.5426], ["C", 0.0, 0.6667, 0.5426], ["C", 0.0, 0.1667, 0.5426], ["Si", 0.1667, 0.5, 0.5002], ["Si", 0.3333, 0.8333, 0.5002], ["Si", 0.1667, 1.0, 0.5002], ["Si", 0.3333, 0.3333, 0.5002], ["Si", 0.5, 0.6667, 0.5002], ["Si", 0.5, 0.1667, 0.5002], ["Si", 0.6667, 0.5, 0.5002], ["Si", 0.8333, 0.8333, 0.5002], ["Si", 0.6667, 1.0, 0.5002], ["Si", 0.8333, 0.3333, 0.5002], ["Si", 0.0, 0.6667, 0.5002], ["Si", 0.0, 0.1667, 0.5002], ["C", 0.1667, 0.6667, 0.4861], ["C", 0.3333, 0.0, 0.4861], ["C", 0.1667, 0.1667, 0.4861], ["C", 0.3333, 0.5, 0.4861], ["C", 0.5, 0.8333, 0.4861], ["C", 0.5, 0.3333, 0.4861], ["C", 0.6667, 0.6667, 0.4861], ["C", 0.8333, 0.0, 0.4861], ["C", 0.6667, 0.1667, 0.4861], ["C", 0.8333, 0.5, 0.4861], ["C", 0.0, 0.8333, 0.4861], ["C", 0.0, 0.3333, 0.4861], ["Si", 0.1667, 0.6667, 0.4439], ["Si", 0.3333, 0.0, 0.4439], ["Si", 0.1667, 0.1667, 0.4439], ["Si", 0.3333, 0.5, 0.4439], ["Si", 0.5, 0.8333, 0.4439], ["Si", 0.5, 0.3333, 0.4439], ["Si", 0.6667, 0.6667, 0.4439], ["Si", 0.8333, 0.0, 0.4439], ["Si", 0.6667, 0.1667, 0.4439], ["Si", 0.8333, 0.5, 0.4439], ["Si", 0.0, 0.8333, 0.4439], ["Si", 0.0, 0.3333, 0.4439], ["C", 1.0, 0.5, 0.43], ["C", 0.1667, 0.8333, 0.43], ["C", 0.0, 0.0, 0.43], ["C", 0.1667, 0.3333, 0.43], ["C", 0.3333, 0.6667, 0.43], ["C", 0.3333, 0.1667, 0.43], ["C", 0.5, 0.5, 0.43], ["C", 0.6667, 0.8333, 0.43], ["C", 0.5, 1.0, 0.43], ["C", 0.6667, 0.3333, 0.43], ["C", 0.8333, 0.6667, 0.43], ["C", 0.8333, 0.1667, 0.43], ["Si", 1.0, 0.5, 0.3876], ["Si", 0.1667, 0.8333, 0.3876], ["Si", 0.0, 0.0, 0.3876], ["Si", 0.1667, 0.3333, 0.3876], ["Si", 0.3333, 0.6667, 0.3876], ["Si", 0.3333, 0.1667, 0.3876], ["Si", 0.5, 0.5, 0.3876], ["Si", 0.6667, 0.8333, 0.3876], ["Si", 0.5, 1.0, 0.3876], ["Si", 0.6667, 0.3333, 0.3876], ["Si", 0.8333, 0.6667, 0.3876], ["Si", 0.8333, 0.1667, 0.3876], ["C", 0.1667, 0.6667, 0.3735], ["C", 0.3333, 0.0, 0.3735], ["C", 0.1667, 0.1667, 0.3735], ["C", 0.3333, 0.5, 0.3735], ["C", 0.5, 0.8333, 0.3735], ["C", 0.5, 0.3333, 0.3735], ["C", 0.6667, 0.6667, 0.3735], ["C", 0.8333, 0.0, 0.3735], ["C", 0.6667, 0.1667, 0.3735], ["C", 0.8333, 0.5, 0.3735], ["C", 0.0, 0.8333, 0.3735], ["C", 0.0, 0.3333, 0.3735], ["H", 0.1667, 0.6667, 0.3496], ["H", 0.3333, 0.0, 0.3496], ["H", 0.1667, 0.1667, 0.3496], ["H", 0.3333, 0.5, 0.3496], ["H", 0.5, 0.8333, 0.3496], ["H", 0.5, 0.3333, 0.3496], ["H", 0.6667, 0.6667, 0.3496], ["H", 0.8333, 0.0, 0.3496], ["H", 0.6667, 0.1667, 0.3496], ["H", 0.8333, 0.5, 0.3496], ["H", 0.0, 0.8333, 0.3496], ["H", 0.0, 0.3333, 0.3496], ["Si", 0.9974, 0.4991, 1.0], ["Si", 0.1617, 0.8299, 0.9993], ["Si", 0.9991, 0.0001, 0.0019], ["Si", 0.1668, 0.3366, 0.9997], ["Si", 0.3341, 0.6691, 0.999], ["Si", 0.3312, 0.1672, 0.0002], ["Si", 0.4985, 0.5021, 0.0003], ["Si", 0.665, 0.833, 0.9994], ["Si", 0.4984, 0.9993, 0.9994], ["Si", 0.6568, 0.3251, 0.998], ["Si", 0.8284, 0.661, 0.9988], ["Si", 0.8322, 0.1626, 0.9995], ["C", 0.164, 0.665, 0.0136], ["C", 0.3293, 0.9975, 0.0134], ["C", 0.1657, 0.1685, 0.0144], ["C", 0.332, 0.5013, 0.0142], ["C", 0.4988, 0.8331, 0.0142], ["C", 0.4962, 0.3326, 0.0143], ["C", 0.6671, 0.6669, 0.0139], ["C", 0.8307, 0.9967, 0.0148], ["C", 0.6647, 0.1642, 0.0137], ["C", 0.8277, 0.4946, 0.0126], ["C", 0.9949, 0.8282, 0.0139], ["C", 0.9972, 0.3327, 0.0138], ["Si", 0.1669, 0.6669, 0.0559], ["Si", 0.3329, 0.9996, 0.0558], ["Si", 0.1674, 0.1681, 0.0563], ["Si", 0.3336, 0.5007, 0.056], ["Si", 0.5003, 0.8337, 0.056], ["Si", 0.4997, 0.3335, 0.056], ["Si", 0.6678, 0.6676, 0.056], ["Si", 0.8327, 0.9995, 0.0563], ["Si", 0.6668, 0.1667, 0.0557], ["Si", 0.8323, 0.4989, 0.0555], ["Si", 0.9988, 0.832, 0.0561], ["Si", 0.9998, 0.3336, 0.0559], ["C", 0.1667, 0.5, 0.0703], ["C", 0.3333, 0.8333, 0.0703], ["C", 0.1667, 1.0, 0.0703], ["C", 0.3333, 0.3333, 0.0703], ["C", 0.5, 0.6667, 0.0703], ["C", 0.5, 0.1667, 0.0703], ["C", 0.6667, 0.5, 0.0703], ["C", 0.8333, 0.8333, 0.0703], ["C", 0.6667, 1.0, 0.0703], ["C", 0.8333, 0.3333, 0.0703], ["C", 0.0, 0.6667, 0.0703], ["C", 0.0, 0.1667, 0.0703], ["Si", 0.1667, 0.5, 0.1126], ["Si", 0.3333, 0.8333, 0.1126], ["Si", 0.1667, 1.0, 0.1126], ["Si", 0.3333, 0.3333, 0.1126], ["Si", 0.5, 0.6667, 0.1126], ["Si", 0.5, 0.1667, 0.1126], ["Si", 0.6667, 0.5, 0.1126], ["Si", 0.8333, 0.8333, 0.1126], ["Si", 0.6667, 1.0, 0.1126], ["Si", 0.8333, 0.3333, 0.1126], ["Si", 0.0, 0.6667, 0.1126], ["Si", 0.0, 0.1667, 0.1126], ["C", 0.1667, 0.6667, 0.1267], ["C", 0.3333, 0.0, 0.1267], ["C", 0.1667, 0.1667, 0.1267], ["C", 0.3333, 0.5, 0.1267], ["C", 0.5, 0.8333, 0.1267], ["C", 0.5, 0.3333, 0.1267], ["C", 0.6667, 0.6667, 0.1267], ["C", 0.8333, 0.0, 0.1267], ["C", 0.6667, 0.1667, 0.1267], ["C", 0.8333, 0.5, 0.1267], ["C", 0.0, 0.8333, 0.1267], ["C", 0.0, 0.3333, 0.1267], ["Si", 0.1667, 0.6667, 0.1689], ["Si", 0.3333, 0.0, 0.1689], ["Si", 0.1667, 0.1667, 0.1689], ["Si", 0.3333, 0.5, 0.1689], ["Si", 0.5, 0.8333, 0.1689], ["Si", 0.5, 0.3333, 0.1689], ["Si", 0.6667, 0.6667, 0.1689], ["Si", 0.8333, 0.0, 0.1689], ["Si", 0.6667, 0.1667, 0.1689], ["Si", 0.8333, 0.5, 0.1689], ["Si", 0.0, 0.8333, 0.1689], ["Si", 0.0, 0.3333, 0.1689], ["C", 1.0, 0.5, 0.1829], ["C", 0.1667, 0.8333, 0.1829], ["C", 0.0, 0.0, 0.1829], ["C", 0.1667, 0.3333, 0.1829], ["C", 0.3333, 0.6667, 0.1829], ["C", 0.3333, 0.1667, 0.1829], ["C", 0.5, 0.5, 0.1829], ["C", 0.6667, 0.8333, 0.1829], ["C", 0.5, 1.0, 0.1829], ["C", 0.6667, 0.3333, 0.1829], ["C", 0.8333, 0.6667, 0.1829], ["C", 0.8333, 0.1667, 0.1829], ["Si", 1.0, 0.5, 0.2252], ["Si", 0.1667, 0.8333, 0.2252], ["Si", 0.0, 0.0, 0.2252], ["Si", 0.1667, 0.3333, 0.2252], ["Si", 0.3333, 0.6667, 0.2252], ["Si", 0.3333, 0.1667, 0.2252], ["Si", 0.5, 0.5, 0.2252], ["Si", 0.6667, 0.8333, 0.2252], ["Si", 0.5, 1.0, 0.2252], ["Si", 0.6667, 0.3333, 0.2252], ["Si", 0.8333, 0.6667, 0.2252], ["Si", 0.8333, 0.1667, 0.2252], ["C", 0.1667, 0.6667, 0.2393], ["C", 0.3333, 0.0, 0.2393], ["C", 0.1667, 0.1667, 0.2393], ["C", 0.3333, 0.5, 0.2393], ["C", 0.5, 0.8333, 0.2393], ["C", 0.5, 0.3333, 0.2393], ["C", 0.6667, 0.6667, 0.2393], ["C", 0.8333, 0.0, 0.2393], ["C", 0.6667, 0.1667, 0.2393], ["C", 0.8333, 0.5, 0.2393], ["C", 0.0, 0.8333, 0.2393], ["C", 0.0, 0.3333, 0.2393], ["H", 0.1667, 0.6667, 0.2633], ["H", 0.3333, 0.0, 0.2633], ["H", 0.1667, 0.1667, 0.2633], ["H", 0.3333, 0.5, 0.2633], ["H", 0.5, 0.8333, 0.2633], ["H", 0.5, 0.3333, 0.2633], ["H", 0.6667, 0.6667, 0.2633], ["H", 0.8333, 0.0, 0.2633], ["H", 0.6667, 0.1667, 0.2633], ["H", 0.8333, 0.5, 0.2633], ["H", 0.0, 0.8333, 0.2633], ["H", 0.0, 0.3333, 0.2633], ["O", 0.857, 0.2225, 0.7527], ["O", 0.8182, 0.636, 0.9604], ["O", 0.8306, 0.5404, 0.6955], ["O", 0.1223, 0.5273, 0.8001], ["Al", 0.9137, 0.2481, 0.8404], ["O", 0.5512, 0.4053, 0.9173], ["Al", 0.9868, 0.645, 0.6716], ["Al", 0.2282, 0.344, 0.7242], ["O", 0.4475, 0.6729, 0.9075], ["O", 0.7986, 0.2483, 0.8706], ["O", 0.0089, 0.7904, 0.9142], ["O", 0.841, 0.1839, 0.6483], ["O", 0.8646, 0.2654, 0.8042], ["O", 0.3795, 0.9144, 0.6964], ["Al", 0.5551, 0.2859, 0.78], ["O", 0.0496, 0.4166, 0.856], ["Al", 0.1456, 0.6917, 0.74], ["Al", 0.2257, 0.9059, 0.6845], ["O", 0.7852, 0.7788, 0.6937], ["O", 0.8441, 0.663, 0.6487], ["O", 0.133, 0.5534, 0.9104], ["O", 0.5486, 0.8027, 0.7034], ["O", 0.1055, 0.7233, 0.7029], ["Al", 0.2959, 0.6826, 0.8937], ["Al", 0.9517, 0.9138, 0.7842], ["O", 0.3599, 0.1754, 0.7911], ["O", 0.7055, 0.6888, 0.9071], ["Al", 0.7259, 0.851, 0.7257], ["Al", 0.5598, 0.4899, 0.7457], ["Al", 0.0838, 0.9555, 0.7361], ["O", 0.8989, 0.8541, 0.7467], ["O", 0.0657, 0.2222, 0.7059], ["O", 0.1368, 0.9968, 0.6992], ["Al", 0.4734, 0.8565, 0.6736], ["O", 0.2824, 0.1149, 0.6498], ["O", 0.6261, 0.3053, 0.9627], ["Al", 0.8191, 0.4308, 0.7265], ["O", 0.9741, 0.2865, 0.9169], ["O", 0.675, 0.8515, 0.6474], ["Al", 0.4745, 0.4991, 0.8184], ["Al", 0.0555, 0.8319, 0.8462], ["O", 0.8377, 0.1499, 0.9643], ["O", 0.6895, 0.004, 0.9132], ["O", 0.5751, 0.1369, 0.7822], ["O", 0.4945, 0.9964, 0.963], ["O", 0.9131, 0.0881, 0.8414], ["O", 0.2964, 0.6663, 0.7519], ["O", 0.1677, 0.3527, 0.9638], ["Al", 0.6484, 0.0963, 0.8858], ["O", 0.3199, 0.5171, 0.7055], ["O", 0.6579, 0.8292, 0.9628], ["O", 0.1028, 0.0833, 0.7666], ["O", 0.2895, 0.3888, 0.8079], ["Al", 0.427, 0.6721, 0.7267], ["O", 0.1512, 0.3717, 0.7606], ["Al", 0.0955, 0.4297, 0.941], ["O", 0.6198, 0.8147, 0.8576], ["Al", 0.8725, 0.1008, 0.9294], ["Al", 0.8939, 0.1882, 0.7164], ["O", 0.1351, 0.8171, 0.9625], ["O", 0.9823, 0.5182, 0.749], ["O", 0.6375, 0.9469, 0.8108], ["Al", 0.3619, 0.0, 0.8845], ["O", 0.1378, 0.8073, 0.6504], ["O", 0.6602, 0.3902, 0.7471], ["O", 0.524, 0.5204, 0.856], ["Al", 0.166, 0.1595, 0.6744], ["O", 0.6946, 0.9419, 0.7579], ["Sn", 0.5054, 0.8451, 0.9384], ["O", 0.5718, 0.4538, 0.7924], ["O", 0.5795, 0.674, 0.7496], ["O", 0.5086, 0.5173, 0.9647], ["O", 0.3142, 0.2784, 0.6968], ["O", 0.5321, 0.5204, 0.6509], ["O", 0.9569, 0.0074, 0.913], ["O", 0.1787, 0.8687, 0.7543], ["O", 0.203, 0.3248, 0.6502], ["O", 0.787, 0.8251, 0.8032], ["O", 0.3267, 0.1614, 0.9635], ["Al", 0.4786, 0.8525, 0.836], ["O", 0.0039, 0.5093, 0.9622], ["Al", 0.4785, 0.2248, 0.9352], ["Sn", 0.284, 0.9646, 0.795], ["O", 0.6785, 0.3345, 0.6487], ["Al", 0.2783, 0.5367, 0.7846], ["Al", 0.8237, 0.9294, 0.6712], ["O", 0.8053, 0.015, 0.7026], ["Al", 0.5638, 0.6626, 0.8805], ["O", 0.8344, 0.3053, 0.702], ["Al", 0.9888, 0.3789, 0.7746], ["Al", 0.8823, 0.8326, 0.898], ["Al", 0.821, 0.3226, 0.6641], ["Al", 0.6231, 0.8027, 0.7851], ["O", 0.3049, 0.089, 0.912], ["O", 0.3412, 0.8332, 0.8088], ["O", 0.5259, 0.0001, 0.6479], ["Al", 0.9592, 0.4058, 0.8906], ["O", 0.9807, 0.4943, 0.6502], ["O", 0.5675, 0.5106, 0.7055], ["Sn", 0.1331, 0.9857, 0.9372], ["O", 0.505, 0.9962, 0.861], ["O", 0.3373, 0.6806, 0.9628], ["O", 0.8633, 0.4907, 0.9077], ["Al", 0.79, 0.9074, 0.8387], ["Al", 0.4098, 0.4491, 0.6816], ["Al", 0.6436, 0.5656, 0.9389], ["O", 0.0725, 0.8917, 0.8079], ["O", 0.3536, 0.8562, 0.9088], ["Al", 0.249, 0.2564, 0.78], ["O", 0.5544, 0.1761, 0.9024], ["O", 0.9917, 0.0185, 0.6506], ["Al", 0.1345, 0.5886, 0.837], ["O", 0.3125, 0.6837, 0.8547], ["O", 0.2314, 0.9579, 0.857], ["O", 0.8963, 0.8361, 0.8592], ["O", 0.0293, 0.6598, 0.8478], ["O", 0.3705, 0.363, 0.7507], ["Al", 0.9682, 0.6322, 0.9367], ["Sn", 0.6653, 0.402, 0.8804], ["Al", 0.7185, 0.1002, 0.7813], ["O", 0.0039, 0.0038, 0.9659], ["O", 0.4624, 0.6524, 0.8019], ["O", 0.3597, 0.6987, 0.6506], ["Al", 0.7115, 0.6004, 0.6803]]}, "definitions": "The barrier for holes is the channel's valence edge less the insulator's, and that for electrons is the insulator's conduction edge less the channel's. By our own rule, the glass's valence edge passes over one filled level for every 20 anions, which in oxides usually puts it 0.2 to 0.7 eV under the highest, and with nitrogen can put it further. Its conduction edge passes over up to as many empty levels that are spread over fewer than ten atoms.", "notes_on_the_results": {"why_null": "Most of this design's stacks have no gap, so charge can cross their interfaces and pin the line-up. The mean barriers are left null, as are those of each stack with no gap."}, "run_times": ["r²SCAN and HSE06 on the channel's crystal (8 atoms): 8 s on 16 vCPUs (Intel Xeon).", "melt, quench and vibrations of the glass with PET-MAD, 6 runs (125 atoms): 1,728 to 5,541 s each on 4 vCPUs (AMD EPYC, Intel Xeon).", "r²SCAN relaxation of the glass in the DFT code, 6 runs (125 atoms): 141 to 239 s each on 16 vCPUs (AMD EPYC).", "levels of the glass in the DFT code, once with HSE06 and twice with dielectric-dependent PBE0, 6 runs (125 atoms): 172 to 336 s each on 16 vCPUs (AMD EPYC, Intel Xeon).", "melt and quench of the insulator on the channel with PET-MAD, 10 runs (292 atoms): 1,385 to 2,320 s each on 16 vCPUs (AMD EPYC).", "r²SCAN relaxation of the stack in the DFT code, 10 runs (388 atoms): 195 to 873 s each on 16 vCPUs (AMD EPYC, Intel Xeon)."]}